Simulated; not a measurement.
{"step": "RuOF4* + Al* → RuOF3* + AlF*", "face": "Ru(0001)", "about": "Part of a network of reactions for the thermal atomic layer deposition of Ru on itself. The slab was cut from the crystal at rev-vdW-DF2's lattice (a = 2.711, c = 4.276 Å), and is 6.4 Å thick, with its lowest 50% of atoms held. In rev-vdW-DF2's tests of this slab with Cl, CO and an adatom, a finer k-mesh than the energies' moved an energy of adsorption by up to 0.01 eV (0.5%), a wider cell (where the site was the same) by 0.01 eV (0.6%), and more held layers by 0.07 eV (3.3%), where the percentages are of those energies' mean size.", "method": "Plane-wave PAW DFT in our DFT code. rev-vdW-DF2 made the structures and vibrations, from starts that learned potentials proposed, and r²SCAN+rVV10, optB88-vdW and RPBE are single points on those structures. optB88-vdW is close kin to rev-vdW-DF2, so their agreement shows little, and RPBE has no dispersion, so it binds large fragments too weakly. A star marks what is adsorbed. Each fragment is alone in its cell on a clean face, where a film that grows is crowded and rough. Energies are electronic, with no zero-point energy unless they say so. The slab is Ru64, with its lowest 32 atoms held, in a cell of 1.02 nm² by 22.5 Å, with a dipole correction. Its k-mesh is 2×2 shifted for structures and 3×3 shifted for energies, which are extrapolated from a Gaussian smearing of 0.2 eV. Each energy had a search for lower electronic states. rev-vdW-DF2's also tested for a magnet, and the other methods have spin only where it found one. Wavenumbers are with the slab held still, so by the reduced mass the stretch of a bond to one of its atoms is too low, by up to about half where that atom is much the lighter. Reactants and products are each at their lowest found, and apart, from runs that aren't among those timed here. For a metal complex that any cycle doses, a whole silane, H2, O2, O3 and N2O, that is only among the forms in which it lands from the gas. Atoms count as bonded within 1.22 times the sum of their covalent radii plus 0.1 Å, and hollows of different stacking aren't told apart.", "search": "The learned potential PET-MAD began 18 scans and 40 guesses with the bonds half made, and refined the lowest, which it also tried at 24 other places. Another learned potential climbed from 32 copies of the lowest tops. DFT tried 2 of the lowest paths, and a lower one may exist. Moves between sites and conformers are taken to be faster than the step. One calculator jumped between all these structures, which is the likely cause of any warning on its trajectory's energy.", "known_errors": ["Against 15 barriers of small molecules on Ru, Rh, Ir and NiAl, derived from measurements (three are those of functionals that match molecular beams, one of them RPBE), the mean absolute error was 0.41 eV (46% of the mean size) in rev-vdW-DF2, 0.50 (55%) in r²SCAN+rVV10, 0.35 (39%) in optB88-vdW and 0.16 (18%) in RPBE. On average rev-vdW-DF2 put the 7 from the gas 0.56 eV (77%) too low, the 5 splittings on the surface 0.29 eV (31%) too low and the 3 recombinations 0.28 eV (22%) too high. In rev-vdW-DF2, 29 differences between them of over 0.2 eV (0.87 on average) were 58% off, and 86% had the right sign. So rev-vdW-DF2 missed our pass mark (0.2 eV and 25%, with differences under 50% off and 85% right in sign). RPBE met it. Trends between faces are barely tested. No measured case had a halogen, a precursor or a large ligand, or was on Mo or a silicide.", "In all 26 whole reactions that were checked against tabulated enthalpies (of metal halides, carbonyls and RuO₄), all four methods put the way from the gaseous precursor to the film too far uphill, by a mean 1.6 to 1.9 eV a molecule (47% to 57% of the mean size). Their spread doesn't show this error, and how it's shared among the steps is unknown.", "A random 162 steps were searched again on PET-MAD alone, about three times as hard and from another seed. In rev-vdW-DF2 its top was over 0.1 eV lower (about 14% of a typical barrier) in 24, and that much higher in 11. Only 10 of the lower ones were converged saddles that lead to the products, and those were at most 0.5 eV lower.", "As a test of the program alone, VASP made r²SCAN+rVV10 single points on the same structures for 1099 steps of smaller fragments without spin. Its barriers differed from our DFT code's by a mean 0.004 eV (0.6% of their mean size), and by at most 0.03."], "outcome": "The top is a saddle that was converged on DFT's forces, with a negative curvature along its mode. DFT relaxations from its two sides gave the structures before and after it. Those could stop at 0.05 eV/Å, so either may be a shelf and no true minimum.", "top_above_the_reactants_eV": {"rev-vdW-DF2": -0.71, "r²SCAN+rVV10": -0.7, "optB88-vdW": -0.75, "RPBE": -0.71, "range": "0.05 eV, 7% of their mean size (0.05 eV without RPBE)"}, "reaction_energy_eV": {"rev-vdW-DF2": -2.05, "r²SCAN+rVV10": -2.05, "optB88-vdW": -2.09, "RPBE": -2.48, "range": "0.43 eV, 20% of their mean size (0.04 eV without RPBE)", "signs": "agree"}, "rates": {"about": "By transition-state theory, at kT/h over the highest in free energy of the top and the two sides, with no tunnelling, diffusion or count of equivalent paths. Where two fragments meet, a constant is per site, and is to be multiplied by both coverages. The adsorbate's atoms vibrate harmonically on a rigid slab, with imaginary modes and those under 50 cm⁻¹ raised to that, which understates the entropy of what is loosely bound.", "°C": [200, 300, 400], "forward": "In every method its free energy only falls, so it's at the theory's ceiling of kT/h, about 1e13 per s.", "backward": {"rev-vdW-DF2_zero_point_change_to_the_top_eV": 0.01, "rev-vdW-DF2_prefactor_over_the_top_at_300_°C_per_s": "1.7e+11", "log10_rate_constant_per_s": {"rev-vdW-DF2": [-10.0, -6.1, -3.4], "r²SCAN+rVV10": [-10.1, -6.2, -3.5], "optB88-vdW": [-10.4, -6.5, -3.7], "RPBE": [-14.6, -9.9, -6.6], "range": [4.6, 3.8, 3.2], "range_without_RPBE": [0.4, 0.4, 0.3]}}}, "in_rev-vdW-DF2": {"apart": {"RuOF4*": "Ru to 3 Ru; F to 1 Ru (×3); O to 2 Ru", "Al*": "Al to 3 Ru", "AlF*": "Al to 3 Ru", "RuOF3*": "Ru to 2 Ru; F to 1 Ru (×2); O to 1 Ru"}, "along_the_path": {"before": {"eV_against_the_top_on_the_structures_mesh": -0.04, "parting_Ru1–F3_Å": 2.0, "forming_F3–Al7_Å": 3.12, "bonded": "Ru to 3 Ru; F to 1 Ru (×3); O to 1 Ru; Al to 3 Ru"}, "top": {"eV_against_the_top_on_the_structures_mesh": 0.0, "parting_Ru1–F3_Å": 2.01, "forming_F3–Al7_Å": 2.58, "bonded": "Ru to 3 Ru; F to 1 Ru (×3); O to 1 Ru; Al to 3 Ru"}, "after": {"eV_against_the_top_on_the_structures_mesh": -2.09, "parting_Ru1–F3_Å": 4.41, "forming_F3–Al7_Å": 1.65, "bonded": "Ru to 3 Ru; F to 1 Ru; F to 3 Ru; O to 1 Ru; Al to 3 Ru"}}, "at_the_top": {"bonds_to_the_slab_Å": {"Ru1–Ru(s)": [2.54, 2.57, 2.85], "F3–Ru(s)": [2.36], "F4–Ru(s)": [2.08], "F5–Ru(s)": [2.11], "O6–Ru(s)": [2.12], "Al7–Ru(s)": [2.53, 2.54, 2.64]}, "own_bonds_Å": {"Ru1–F2": 1.89, "Ru1–F3": 2.01, "Ru1–F4": 2.15, "Ru1–F5": 2.01, "Ru1–O6": 1.96, "O6–Al7": 1.79}, "bader_charge_e": -0.59, "bader_charges_e": {"Ru1": 1.41, "F2": -0.54, "F3": -0.65, "F4": -0.63, "F5": -0.59, "O6": -1.15, "Al7": 1.55}, "work_function_eV": {"clean": 5.3, "with_it": 6.01}, "d_band_centre_of_the_bonded_atoms_when_clean_eV": -1.46, "largest_move_of_a_slab_atom_Å": 0.13, "wavenumbers_cm-1": "125i 73 77 110 136 150 170 178 184 230 252 270 305 324 368 381 441 478 500 590 639", "structure_Å": "Ru1 0.00 0.00 2.10; F2 -0.02 -0.29 3.97; F3 -1.99 0.29 2.24; F4 -0.01 -2.15 2.06; F5 1.99 -0.29 2.08; O6 0.05 1.96 2.19; Al7 -1.51 2.82 2.01; Ru(s) -1.45 -0.40 0.05; Ru(s) 1.48 -0.40 0.04; Ru(s) 0.07 1.99 0.07; Ru(s) 0.01 -2.70 0.05; Ru(s) -2.80 1.98 -0.01; Ru(s) -1.33 4.38 0.04"}}, "notes": ["Past the top further bonds part, to give AlOF* + RuF2* + F*, so the path doesn't end at the equation's products, and any backward rate follows only from detailed balance.", "In rev-vdW-DF2, r²SCAN+rVV10, optB88-vdW, RPBE the top lies below the reactants or the products, so the barrier is only the rise to the higher of those."], "notes_on_the_results": {"doubts": ["The minimum just before the top, with the reactants side by side, lies 0.76 eV below them apart, so the barrier from there is that much higher."]}, "run_times": ["a search for a fragment's poses with the learned potential PET-MAD (70 atoms): 624 s on 16 vCPUs (AMD EPYC).", "a search for a step's saddles with the learned potential PET-MAD (71 atoms): 2,544 s on 16 vCPUs (Intel Xeon).", "rev-vdW-DF2 search for a saddle and its ends in our DFT code, with the learned potential PET-MAD choosing the steps, 2 runs (71 atoms): 484 to 488 s each on 16 vCPUs (AMD EPYC).", "rev-vdW-DF2 relaxation of a slab in our DFT code (64 atoms): 29 s on 16 vCPUs (AMD EPYC).", "rev-vdW-DF2 single point on a slab in our DFT code, with a search for lower electronic states, 3 runs (64 to 71 atoms): 16 to 603 s each on 16 vCPUs (AMD EPYC, Intel Xeon).", "r²SCAN+rVV10 single point on a slab in our DFT code, with a search for lower electronic states, 2 runs (64 to 71 atoms): 130 to 665 s each on 16 vCPUs (AMD EPYC, Intel Xeon).", "optB88-vdW single point on a slab in our DFT code, with a search for lower electronic states, 2 runs (64 to 71 atoms): 32 to 175 s each on 16 vCPUs (AMD EPYC, Intel Xeon).", "RPBE single point on a slab in our DFT code, with a search for lower electronic states, 2 runs (64 to 71 atoms): 24 to 49 s each on 16 vCPUs (AMD EPYC).", "searches for saddles and their ends with a learned potential, and not DFT (71 atoms): 30 s on one shared H100.", "rev-vdW-DF2 force constants of an adsorbate by finite differences in our DFT code, 2 runs (71 atoms): 268 to 1,107 s each on 16 vCPUs (Intel Xeon)."]}